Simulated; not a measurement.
{"formula": "LaY2Pd2AgIn3", "space_group": "Amm2", "property": "Bader charges", "method": {"name": "r²SCAN, with Bader's analysis of the density", "program": "our DFT code", "known_error": "In our tests on over 100 crystals, our DFT code's and VASP's mean charges of an element differed by 0.01 e in the median, and by about 0.3 e at most, in perchlorates, where our DFT code's match a calculation with all the electrons."}, "notes": ["A Bader charge is not an oxidation state: in a salt it's usually smaller, and in an alloy it also counts how the atoms share the space.", "Our own script averages the atoms' charges, and gives any maximum of the density on a bond between two like atoms of a non-metal or metalloid to those atoms.", "Electrons between the atoms, as in an electride, count as an atom's unless the density has a maximum there."], "values": {"mean_charges_e": {"La": 1.41, "Y": 1.68, "Pd": -1.44, "Ag": -0.85, "In": -0.35}, "mean_basin_volumes_Å3": {"La": 22.1, "Y": 16.6, "Pd": 26.7, "Ag": 22.8, "In": 25.4}}, "structure": {"cell": {"a": 3.884, "b": 13.584, "c": 7.863}, "sites": [["La", "2a", 0, 0, 0], ["Y", "4d", 0, 0.205, 0.3805], ["Pd", "4e", 0.5, 0.1689, 0.0848], ["Ag", "2a", 0, 0, 0.5861], ["In", "2b", 0.5, 0, 0.3294], ["In", "4e", 0.5, 0.1355, 0.7141]], "relaxed_in": "r²SCAN", "starting_structure": "a calculated one from the Open Quantum Materials Database"}, "ground_state": {"method": "r²SCAN", "program": "our DFT code", "energy_above_hull_meV_per_atom": 24, "magnetic_order": "none"}, "run_times": {"this_property": ["Our DFT code, r²SCAN single point with Bader charges (9 atoms, 480 k-points): 67 s on 4 vCPUs (AMD EPYC)."]}}